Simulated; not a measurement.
{"formula": "CoPTe", "space_group": "Pca2_1", "property": "spin–orbit splittings at the band edges", "method": {"name": "r²SCAN with spin–orbit coupling", "program": "dft", "known_error": "In our tests on 11 semiconductors with no atom heavier than tellurium, r²SCAN's split-off energies were typically 5% under the measured ones (in Carrier and Wei, arXiv:cond-mat/0403409), while its gaps are usually too narrow, and its spin splittings have had only one test against measurement (Sakano et al., arXiv:1205.3005)."}, "notes": ["The bands, and so the gap, were made self-consistent with spin–orbit coupling, with no atom moved.", "Coordinates of k are in the reciprocal axes of the conventional cell."], "caution": "The crystal's structure or ground state is in some doubt; see the notes after the results.", "structure": {"cell": {"a": 5.842, "b": 5.865, "c": 5.846}, "sites": [["Co", "4a", -0.0196, 0.2782, 0], ["P", "4a", 0.1271, 0.6148, 0.1336], ["Te", "4a", 0.1193, 0.139, 0.3858]], "relaxed_in": "r²SCAN", "starting_structure": "a guess, made by putting other elements into a known structure and scaling its cell"}, "values": {"r²SCAN_gap_without_the_coupling_eV": 0.52, "r²SCAN_gap_with_the_coupling_eV": 0.47, "valence_top_at": "near k = (0.36, 0.34, 0)", "conduction_bottom_at": "near k = (0, 0.1, 0)", "valence_spin_splitting_meV": 90, "conduction_spin_splitting_meV": 4}, "ground_state": {"method": "r²SCAN", "program": "dft", "energy_above_hull_meV_per_atom": 113, "magnetic_order": "none"}, "notes_on_the_results": {"notes": ["Without the coupling, neither edge is a threefold level that lies clear of the other bands, so no split-off energy is given.", "Spins at the valence edge: the band's two branches lie 90 meV apart. The edge is a valley away from the k-points at which time reversal makes them meet, so it has no linear coefficient.", "Spins at the conduction edge: the band's two branches lie 3.8 meV apart. The edge lies 0.112 Å⁻¹ from Γ, where time reversal makes them meet, and 21 meV lower than the band there. That is more than the splitting, so the edge has been moved by something else, and no linear coefficient describes it. Close to Γ the band's branches part by 2αk, with α of 0.15 eV Å along [0 1 0] and next to nothing across it, which doesn't count as the edge's.", "The remaining notes are on the crystal's structure and ground state.", "Another structure of this formula, one built by analogy with a form of CoPSe, in space group Pbca, lies 58 meV per atom below the crystal.", "Without spin–orbit coupling, a narrow gap in r²SCAN of a compound of Sb, Te, Hg or Tl can be too wide as well as too narrow."]}, "run_times": {"this_property": ["r²SCAN+SOC single point with band energies (12 atoms, 96 k-points, with a search for the band edges over many further k-points): 41 s on 16 vCPUs (AMD EPYC)."]}}